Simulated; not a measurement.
{"formula": "VRh6Ir", "space_group": "P4/mmm", "property": "orbital make-up of the electronic states", "method": {"name": "r²SCAN, with Löwdin's projections of the states", "program": "our DFT code", "known_error": "In our tests on 61 crystals, our DFT code and VASP agreed within 0.05 eV on a centre and 1 point on a share nine times in ten, but another choice of orbitals often changes a share by 10 to 60% of itself, and typically moves a centre by 0.1 eV, or by 0.3 for an early metal's d and 0.7 for a metal's p."}, "notes": ["Our DFT code projects the states on free atoms' orbitals, made orthogonal by Löwdin's method, and our own script averages over energy, so counts and shares are approximate.", "A shell's centre is the mean energy of the middle 80% of its filled states, over all its element's atoms, and its marks are the means around their 10% and 90% points. Its count includes its share of the bonds, so a formally empty shell has one too.", "Energies are from the Fermi level, and states are counted down to −12 eV, or −17 for V 3d. A shell may have gaps between its marks, so its centre is a mean and needn't be a level. Weight in a distant band can pull a mark far out, and the centre too.", "Densities of states are of both spins, and are converged to about 5%, except beside narrow peaks and in dips. Those at the Fermi level are averaged over about 0.1 eV, so beside a steep edge they take in its tail.", "The rest of the states lies in shells that aren't named, such as most elements' outer s, or in no orbital, as between the atoms. Most metals' empty p shells aren't projected on, so their neighbours' counts and shares take in part of that weight.", "These states are calculated without spin–orbit coupling, which would split Ir 5d."], "values": {"filled_shells": {"V 3d": {"electrons_per_atom": 3.7, "centre_eV": -2.32, "lower_mark_eV": -5.1, "upper_mark_eV": -0.3}, "Rh 4d": {"electrons_per_atom": 8.2, "centre_eV": -3.24, "lower_mark_eV": -5.6, "upper_mark_eV": -0.9}, "Ir 5d": {"electrons_per_atom": 7.8, "centre_eV": -3.48, "lower_mark_eV": -5.9, "upper_mark_eV": -0.5}}, "states_at_the_fermi_level_per_eV_per_atom": 1.02, "mean_states_per_eV_per_atom_in_ranges_from_the_fermi_level": {"−1.5 to 0 eV": 1.12, "−0.3 to 0 eV": 1.03, "0 to 0.3 eV": 1.12, "0 to 1.5 eV": 1.21}, "shares_at_the_fermi_level_percent": {"Rh 4d": 63, "Ir 5d": 19, "V 3d": 12, "the rest": 5}, "states_at_the_fermi_level_per_eV_per_atom_of_its_element": {"V 3d": 1.01, "Rh 4d": 0.86, "Ir 5d": 1.53}}, "structure": {"cell": {"a": 5.37, "c": 3.79}, "sites": [["V", "1a", 0, 0, 0], ["Rh", "2f", 0, 0.5, 0], ["Rh", "4k", 0.2471, 0.2471, 0.5], ["Ir", "1c", 0.5, 0.5, 0]], "relaxed_in": "r²SCAN", "starting_structure": "a calculated one from the Alexandria database"}, "ground_state": {"method": "r²SCAN", "program": "our DFT code", "energy_above_hull_meV_per_atom": 58, "magnetic_order": "none"}, "notes_on_the_results": {"notes": ["Within 1.5 eV of the Fermi level the density of states, per eV and atom and averaged over about 0.1 eV, is highest (1.54) at +1.25 eV. Within 1.5 eV of the Fermi level it is lowest (0.92) at +0.95 eV."]}, "run_times": {"this_property": ["Our DFT code, r²SCAN single point with density of states (8 atoms, 441 k-points, 2,448-point k-mesh for the density of states): 40 s on 4 vCPUs (AMD EPYC)."]}}